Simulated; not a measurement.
{"formula": "YbS", "space_group": "Fm-3m", "property": "the band gap in LAK, TASK, mTASK or HLE17, semilocal stand-ins for a hybrid", "method": {"name": "a meta-GGA made for gaps, starting from the crystal as relaxed in r²SCAN", "program": "VASP 6.6.1", "settings": {"functional": "HLE17"}, "run_in": "HLE17", "in_general": "Each meta-GGA is self-consistent on the ground state's structure and magnetic order, without spin–orbit coupling. In our tests against measured gaps, mean errors for s–p semiconductors and wide-gap insulators were: TASK +0.1 and −0.5 eV, mTASK +0.4 and +0.5, LAK −0.2 and −2.4, HLE17 −0.3 and −1.7, and r²SCAN −0.6 and −2.5. All were low for oxides with empty d shells, and TASK averaged −0.7 in oxides and fluorides. VASP gives the levels, and our own scripts find the band edges. Any check in GPAW calls Libxc through a wrapper of our own for LAK and HLE17, and makes some of its PAW files afresh.", "caveats": ["In an insulator, potentials of this kind put the f levels of Yb too near the Fermi level. So a real gap that involves them usually comes out too small, and is often missing where the shell holds electrons.", "HLE17's authors scaled its exchange and correlation empirically, partly to match semiconductors' measured band gaps, and this crystal may have been among those used."]}, "notes": ["In an insulator, potentials of this kind put the f levels of Yb too near the Fermi level. So a real gap that involves them usually comes out too small, and is often missing where the shell holds electrons."], "structure": {"cell": {"a": 5.558}, "sites": [["Yb", "4a", 0, 0, 0], ["S", "4b", 0.5, 0.5, 0.5]], "relaxed_in": "r²SCAN", "starting_structure": "a measured one from the Crystallography Open Database"}, "values": {"band_gap_in_HLE17_in_eV": 0.87, "excess_of_the_least_direct_gap_over_the_band_gap_in_HLE17_in_eV": 0.15}, "notes_on_the_results": {"notes": ["Band gap in HLE17, by VASP, on the structure that r²SCAN gave: 0.87 eV, indirect, from Γ to X. The least direct gap is 1.02 eV, at X.", "Band gap in r²SCAN itself, by our DFT code in the ground state: none, as the valence and conduction bands overlap, by at least 0.14 eV."]}, "run_times": {"this_calculation": ["VASP, HLE17 ground state and band-edge search (2 atoms, 8×8×8 k-mesh): 91 s on 16 vCPUs (AMD EPYC)."]}}